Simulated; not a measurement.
{"formula": "Ra6ThO8", "space_group": "Fm-3m", "property": "relaxed structure and formation energy", "method": {"name": "r²SCAN", "program": "our DFT code", "known_error": "On oxides and halides in our tests, it missed measured formation enthalpies by 0.07 eV per atom and volumes by 1% on average."}, "notes": ["A learned potential took the relaxation's first steps, and DFT finished it. No distortion of lower symmetry was looked for, except any that an order of spins or orbitals brings, so the crystal may be unstable against one.", "The values with spin–orbit coupling rest on a further run, with no atom moved. All the others leave it out. In our tests on ThN and ThTe, the coupling raised the formation energy by 0.01 eV per atom in our DFT code, but by 0.06 and 0.03 in VASP.", "The hull is built from a list of measured and predicted phases of these elements, in the same method. Most of those were relaxed by a learned potential and then loosely by DFT, which in a few left the potential's cell as it was.", "In our tests the cohesive energies of Th to Cm missed by up to 1 eV per atom.", "A label such as O1 counts that element's sites, in the structure's order.", "The formation energy is relative to bcc Ra, fcc Th and O₂ molecules.", "Our list of phases has no other structure of this formula, so none was compared.", "Nearly all the compounds of Ra from which the hull is built are copies of like elements' compounds, so a missing competing phase is likelier than usual.", "The gap in r²SCAN is typically 20 to 30% too narrow, by our tests.", "With spin–orbit coupling a gap in r²SCAN is usually too narrow, so it needn't be nearer the real one than the gap without."], "values": {"formation_energy_eV_per_atom": -2.848, "energy_above_hull_meV_per_atom": 25, "cohesive_energy_eV_per_atom": 5.34, "band_gap_eV": 2.71, "gap_is_direct": true, "least_direct_gap_eV": 2.71, "density_g_per_cm3": 7.91, "volume_Å3_per_atom": 24.02, "magnetic_order": "none", "formation_energy_with_spin_orbit_eV_per_atom": -2.851, "band_gap_with_spin_orbit_eV": 2.55, "least_direct_gap_with_spin_orbit_eV": 2.55, "dimensions_of_bonding": 3, "is_polar": false, "nearest_neighbours_Å": {"Th–O": 2.35, "Ra–O": 2.82}, "neighbours": {"Ra": "6 O (2 at 2.82 and 4 at 2.86 Å) [RaO₆ octahedron, angles 71 to 109°]", "Th": "6 O at 2.35 Å [ThO₆ octahedron]", "O1": "6 Ra at 2.82 Å", "O2": "1 Th at 2.35 Å and 4 Ra at 2.86 Å"}, "shortest_distances_of_other_pairs_Å": {"Ra–Ra": 3.99, "Ra–Th": 3.99}, "lowest_mixture_of_other_formulas": [{"formula": "RaO", "space_group": "Fm-3m", "share_of_atoms": 0.667, "formation_energy_eV_per_atom": -2.527, "structure_is_by_analogy": true}, {"formula": "RaThO3", "space_group": "Pnma", "share_of_atoms": 0.333, "formation_energy_eV_per_atom": -3.564, "structure_is_by_analogy": true}], "energy_above_that_mixture_meV_per_atom": 25}, "structure": {"cell": {"a": 11.296}, "sites": [["Ra", "24d", 0, 0.25, 0.25], ["Th", "4a", 0, 0, 0], ["O", "8c", 0.25, 0.25, 0.25], ["O", "24e", 0.2079, 0, 0]], "relaxed_in": "r²SCAN", "before_relaxation": {"source": "a guess, made by putting other elements into another crystal's structure, with its cell estimated from like compounds, by learned potentials and a fit to DFT's volumes", "space_group": "Fm-3m", "cell": {"a": 11.303}, "sites": [["Ra", "24d", 0, 0.25, 0.25], ["Th", "4a", 0, 0, 0], ["O", "8c", 0.25, 0.25, 0.25], ["O", "24e", 0.2055, 0, 0]]}}, "notes_on_the_results": {"notes": ["Through its 6 O, Ra shares edges with 8 Ra and 2 Th, and corners with 6 Ra (Ra–O–Ra 161 to 180°). Through its 6 O, Th shares edges with 12 Ra.", "The relaxed crystal is itself among the listed phases, one built by analogy with a form of Ba₆ThO₈.", "Radium and thorium have no stable isotopes, so this crystal is radioactive.", "No moments survive from a start with parallel spins.", "The band gap is direct, at Γ."]}, "run_times": {"relaxation_and_ground_state": ["The learned potential PET-MAD, first guess at the structure, which DFT may not use (15 atoms): 18 s on 4 vCPUs (Intel Xeon).", "Our DFT code, r²SCAN single point, 3 runs (15 atoms): from 13 s (16 k-points) to 38 s (3×3×3 k-mesh, spin-polarised) on 4 vCPUs (Intel Xeon), summing to 75 s.", "Our DFT code, r²SCAN relaxation (15 atoms, 3×3×3 k-mesh, 6 steps): 76 s on 4 vCPUs (Intel Xeon).", "Our DFT code, r²SCAN single point with band energies, 2 runs (15 atoms, 3×3×3 k-mesh): 16 s (bands at 2 k-points) and 32 s (bands at 20 k-points) on 4 vCPUs (Intel Xeon).", "Our DFT code, r²SCAN+SOC single point with band energies, 2 runs (15 atoms, 16 k-points): 62 s (bands at 7 k-points) and 2.2 min (with a search for the band edges over many further k-points) on 16 vCPUs (Intel Xeon).", "Together these used 66 vCPU-minutes."]}}